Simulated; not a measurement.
{"formula": "La3BiN", "space_group": "Pm-3m", "property": "optical response and colour of a metal", "method": {"name": "r²SCAN+rVV10", "program": "dft", "known_error": "In our tests on 21 metals, its reflectance near 633 nm missed the measured one by 4 percentage points in the median, but by 19 to 28 in copper, TiN and AuAl₂, and in an earlier test by 38 in VN."}, "notes": ["The spectrum is that of independent particles, without local fields or spin–orbit coupling. The free electrons' damping isn't calculated, but taken as 0.1 eV. The transitions between bands are smeared by 0.1 eV, and their lifetimes, which would smooth peaks and dips, are left out.", "A reflectance is a flat surface's at normal incidence, and the colour is that of its mirror reflection in daylight. They and ε are means over polarisations. The film is free-standing and has that mean ε, and the sunlight is AM1.5G. The sphere is far smaller than the wavelength, and a value for a range is a mean over photon energy. The dip is the lowest clear local minimum from 390 to 750 nm, and its place is only rough.", "r²SCAN+rVV10 misplaces the f levels of La, so the transitions from or to them are unreliable.", "The lowest plasmon is taken as the first energy at which ε₁ rises through zero with an ε₂ under 2, or under 5 if that zero is sharp. The strongest peak of energy loss can lie far higher."], "values": {"unscreened_plasma_energy_of_free_electrons_eV": 4.88, "lowest_plasmon_eV": 2.24, "interband_onset_eV": null, "width_of_clear_window_above_plasmon_eV": 0.0, "reflectance_percent": {"450 nm": 34, "550 nm": 23, "633 nm": 41, "650 nm": 39}, "permittivity_at_633_nm": {"ε1": -0.68, "ε2": 8.2}, "dip_in_reflectance": {"wavelength_nm": 520, "reflectance_percent": 13}, "interband_ε2": {"0.5 eV": 21, "0.75 eV": 36, "1 eV": 17, "1.25 eV": 12, "1.5 eV": 11, "2 eV": 7.7, "3 eV": 11, "5 eV": 9.7}, "plasmonic_quality_−ε1/ε2_at_633_nm": 0.08, "colour_CIELAB": {"L*": 60, "a*": 28, "b*": -5, "C*": 28}, "sunlight_absorbed_by_an_opaque_piece_percent": 48, "daylight_through_a_10_nm_film_percent": 64, "absorption_of_a_small_sphere_in_water_um2_per_um3": {"400 to 700 nm": 18, "700 to 1350 nm": 12}, "mean_interband_ε2_from_800_to_2500_nm": 20}, "structure": {"cell": {"a": 5.092}, "sites": [["La", "3c", 0, 0.5, 0.5], ["Bi", "1a", 0, 0, 0], ["N", "1b", 0.5, 0.5, 0.5]], "relaxed_in": "r²SCAN+rVV10", "starting_structure": "a calculated one, made by putting other elements into a structure from the Materials Project or the Crystallography Open Database and relaxing it with the learned potential PET-OMat"}, "ground_state": {"method": "r²SCAN+rVV10", "program": "dft", "energy_above_hull_meV_per_atom": 36, "magnetic_order": "none"}, "notes_on_the_results": {"notes": ["With the transitions between bands, the lowest plasmon lies at 2.24 eV, where the mean ε₁ rises through zero and ε₂, with the free electrons' part, is 3.6. With such a loss a zero counts only if its width is under a fifth of its energy, and this one's width is 0.36 eV.", "Up to 8 eV, the mean ε₂ of the transitions between bands has local peaks of 36 at 0.7 eV and 14 at 3.6 eV. It is already over 1 at 0.3 eV, the lowest energy that is looked at, so no onset is given. It is over 1 at the plasmon, so no clear window, in which it would stay under 1, opens there.", "Between 0.5 and 5 eV, a small sphere of it in water absorbs with its most prominent peak at 2.19 eV, where its cross-section for each volume is 39 μm² per μm³ and ε is −0.89 + 4.5i. By 5 eV that cross-section has risen further, to 52. The sphere's plasmon needs ε₁ near −3.5 and a small ε₂.", "The remaining notes are on the crystal's structure and ground state.", "Another structure of this formula, one from OQMD in space group P6_3/mmc, lies 17 meV per atom below the crystal."]}, "run_times": {"this_property": ["r²SCAN+rVV10 single point with independent-particle optics (5 atoms, 500 k-points, 103 bands, k·p interpolation between the k-points): 46 s on 4 vCPUs (Intel Xeon)."]}}